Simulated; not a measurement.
{"formula": "BaMoO4", "space_group": "I4_1/a", "property": "a U for most anions' p and metals' d shells, and the gap", "method": {"name": "ACBN0, starting from the crystal as relaxed in r²SCAN", "program": "Octopus 16.4; Quantum ESPRESSO 7.5", "run_in": "PBEsol+U by ACBN0", "as_run": ["Octopus calculated a U, less its J, for each shell below, from its own orbitals and occupations by ACBN0, self-consistently in PBEsol, without spin or spin–orbit coupling and with no atom moved."], "by_quantity": ["band gap: PBEsol with ACBN0's U's"], "in_general": "ACBN0 gives most anions' p shells and most metals' filled or filling d shells a U, from their Hartree–Fock energy, self-consistently in PBEsol without spin–orbit coupling. Its orbitals aren't orthogonalised, which can change gaps by 1 eV. A magnet starts from its ground state's order, and its orbitals' states aren't searched. On 67 crystals, four magnetic, our tests missed measured gaps by 0.5 eV on average, and by up to 2.4. Octopus calculates the U's and the bands, and Quantum ESPRESSO checks the gap with the same U's. Our own scripts read the gaps from them."}, "notes": ["Octopus calculated a U, less its J, for each shell below, from its own orbitals and occupations by ACBN0, self-consistently in PBEsol, without spin or spin–orbit coupling and with no atom moved.", "Hubbard U: Mo 4d 1.06 and O 2p 7.05 eV. No other shell gets one. A state counts towards a U by its share on that shell, so the U is smaller, often by half, where the shell's band mixes with another.", "The band edges were sought on the k-mesh, and at the ground state's own edges and nearest valleys."], "structure": {"origin_choice": 2, "cell": {"a": 5.615, "c": 12.761}, "sites": [["Ba", "4a", 0, 0.25, 0.125], ["Mo", "4b", 0, 0.25, 0.625], ["O", "16f", 0.1209, 0.0177, 0.7025]], "relaxed_in": "r²SCAN", "starting_structure": "a measured one from the Crystallography Open Database"}, "values": {"band_gap_by_ACBN0_in_eV": 4.91, "mean_U_of_the_most_electronegative_anion's_p_shell_by_ACBN0_in_eV": 7.0}, "notes_on_the_results": {"notes": ["Band gap: those U's give 4.91 eV (Quantum ESPRESSO, which checks it, gives 4.92 eV). It is direct. In plain PBEsol, on the same structure, the gap is 4.07 eV."]}, "run_times": {"this_calculation": ["Octopus, PBEsol ACBN0 self-consistent DFT+U ground state with a second run without U (12 atoms, 32 k-points, 44×34×44 real-space grid): 23 min on 16 vCPUs (Intel Xeon)."]}}